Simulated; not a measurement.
{"formula": "Zn2FeSbO6", "space_group": "R3", "property": "altermagnetism and spin splitting", "method": {"name": "r²SCAN+U (U = 2.5 eV on Fe)", "program": "dft", "known_error": "Its classing of a given order agreed with a second analysis for all 137 antiferromagnets in our tests, so it is as sure as the calculated order and structure."}, "notes": ["These values belong to the calculated collinear order, which may well not be the real one, and another order would have others.", "The values leave out spin–orbit coupling.", "The remaining notes are on the crystal's structure and ground state.", "In our tests on oxides, the gap in r²SCAN with a U missed measured ones by 0.5 eV on average, and was about as often too wide as too narrow.", "r²SCAN+U can choose the wrong magnetic order, or give one to a crystal that really has none."], "values": {"is_altermagnet": false, "largest_spin_moment_within_a_sphere_μB": 4.0}, "structure": {"cell": {"a": 5.177, "c": 13.759}, "sites": [["Zn", "3a", 0, 0, 0], ["Zn", "3a", 0, 0, 0.4954], ["Fe", "3a", 0, 0, 0.2184], ["Sb", "3a", 0, 0, 0.7135], ["O", "9b", 0.0396, 0.3468, 0.7857], ["O", "9b", 0.0425, 0.6872, 0.2874]], "relaxed_in": "r²SCAN+U (U = 2.5 eV on Fe)", "starting_structure": "a calculated one from the Alexandria database"}, "ground_state": {"method": "r²SCAN+U", "program": "dft", "energy_above_hull_meV_per_atom": 21, "magnetic_order": "antiferromagnetic"}, "notes_on_the_results": {"notes": ["In the calculated order, spins are opposed in 2/3 of the Fe–Fe pairs at 5.18 Å and in 2/3 at 5.47 Å. The real crystal's pattern can be another.", "It isn't an altermagnet, since a translation takes one spin's atoms to the other's, which makes the two spins' bands the same at every k-point. None of the orders that were searched is one."]}}